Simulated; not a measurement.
{"title": "The residual resistivity of Co2Si (space group Pnma) with vacancies on sites of Co, 3.1 for each 100 of all its sites, which is 5% of its Co sites", "composition, at.%": {"Co": 65.6, "Si": 34.4}, "the perfect crystal": "Co2Si (space group Pnma), Pnma (62)", "series": ["The residual resistivity of Co2Si (space group Pnma) with vacancies on sites of Co", "The residual resistivity of Co2Si (space group Pnma) with defects, about 3 for each 100 of all the crystal's sites", "The residual resistivity of silicides with vacancies on sites of the other element, about 3 for each 100 of all the crystal's sites"], "method": "The Kubo–Greenwood formula, summed by our own script on the levels and velocities of plane-wave PAW DFT in VASP 6.6.1, in PBEsol, r²SCAN and LDA, all on structures that PBEsol relaxed at 400 eV on 2×2×2 k-points. Each method has one self-consistent run on each cell, on 8 other inequivalent k-points, at 400 eV, with a Gaussian smearing of 0.1 eV and the PBE PAW datasets Si and Co. The moments are collinear and began parallel, but were free to turn over, and no other magnetic order was tried. Each spin's resistivity is fitted alone, and the two are combined in parallel, as if no spin flipped. PBEsol comes first, since r²SCAN tends to overestimate metals' moments. Since weak moments are easily lost, each run's charge first settled without spin, and moments of 0.8 μB on each Co then had 20 steps of plain mixing, before Pulay's. The atoms' relaxation lacked that care, and may have had smaller moments or none. A periodic cell conducts perfectly by itself, so each one's conductivity, as a mean over directions, was summed with an added scattering rate η of 0.1 to 0.5 eV (a Lorentzian's half width), and fitted to 1/(ρ + aη) + cη. The result is the cells' mean ρ, and the extrapolation is our own. The atoms are at rest, so it leaves out phonons, as well as grain boundaries, surfaces, spin–orbit coupling and localisation beyond the cell.", "structures found by": "Three supercells of different shapes each had 128 Co and 64 Si sites. In each, 6 random Co atoms were taken out. Each cell was shaken and relaxed on the learned potential PET-MAD, and PBEsol then relaxed its atoms and its cell. The disorder is frozen in, and wasn't annealed. We didn't calculate whether the crystal would hold so much, or would hold it in this form, so a real film may instead have other defects, clusters or a second phase.", "our tests": "We compared about 680 of our results with about 3 defects for each 100 sites, in PBEsol, with the dilute limit by another method and program, which they needn't match exactly. In hosts with ample carriers, about 530 defects with no spin gave a median of 0.99 times that limit, with four fifths between 0.78 and 1.22 times, and all between 0.3 and 2.5. Another 70 weak scatterers, whose limit is under 5 µΩ·cm, gave 0.8 to 2.3 times, and 34 that were run with spin 0.2 to 1.9. In semimetals and other hosts with few carriers, 46 gave 0.1 to 3.3 times. That leaves out the cases that we call unresolved and ten whose guests lay in another place, and no larger amount was compared. The functionals share these errors, so their spread is no bound on them.", "lab check": "This method narrowly passed its lab check on crystals. r²SCAN (or PBEsol, for three with moments) was off by a factor of 1.32 on average, where our limit for passing is 1.35, against the measured residual resistivities of 21 crystals with 2 to 26% of vacancies or solutes. It gave 0.6 to 1.3 times the measured value, but 3.5 times for one nitride whose perfect crystal is unstable. It put in the right order all ten pairs that differ only in amount, and whose measured values differ by over 20%. None had interstitials or exchanged atoms, and none was of NiAl, TiN, Ru, Mo, Rh or Ir.", "doubts": ["Its moments began parallel, and its electrons' spins never flip. Unaligned moments or spin–orbit coupling could raise the value. r²SCAN tends to overestimate metals' moments.", "Some of these results are doubtful; see the notes after them."], "the methods' range, as % of their mean": 38, "the first cell": {"vectors, Å": [[-9.604, -3.675, -6.89], [-9.593, 3.656, 6.884], [0.009, 10.996, -6.887]]}, "notes_on_the_results": {"doubts": ["In r²SCAN a higher range of η moves the value by over 20%.", "In PBEsol, r²SCAN and LDA the value may be too high, since it would fall by over 15% if each spin's were taken less the perfect crystal's, which should be zero.", "The perfect crystal should give zero, but gives 43 µΩ·cm in PBEsol, 22 µΩ·cm in r²SCAN and 52 µΩ·cm in LDA, as the fit can take low transitions between a crystal's own bands for scattering. So the method may not resolve this value, which could be much too high.", "The perfect crystal has few or slow carriers, which so few k-points sample poorly, so with few or weak defects the value may be off severalfold.", "The methods differ by over 30%.", "Any ferromagnetism of this crystal is weak, depends on the functional, and may not be the real crystal's."]}, "run_times": ["relaxations with the learned potential PET-MAD, and not DFT, 4 runs (186 to 192 atoms): 26 to 42 s each on 4 vCPUs (Intel Xeon).", "PBEsol test for moments, in VASP, 4 runs (186 to 192 atoms): 1,469 to 2,595 s each on 32 vCPUs (AMD EPYC).", "PBEsol relaxation, in VASP, 4 runs (186 to 192 atoms): 2,010 to 5,744 s each on 32 vCPUs (AMD EPYC, Intel Xeon).", "r²SCAN single point with optical matrix elements, in VASP, 6 runs (186 to 192 atoms): 5,843 to 13,492 s each on 32 vCPUs (AMD EPYC, Intel Xeon).", "PBEsol single point with optical matrix elements, in VASP, 6 runs (186 to 192 atoms): 3,592 to 6,028 s each on 32 vCPUs (AMD EPYC, Intel Xeon).", "LDA single point with optical matrix elements, in VASP, 6 runs (186 to 192 atoms): 4,067 to 7,324 s each on 32 vCPUs (AMD EPYC, Intel Xeon)."]}